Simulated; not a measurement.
{"formula": "Cu2HgSiS4", "space_group": "I-42m", "property": "band gap's change with temperature", "method": {"name": "the non-adiabatic theory of Allen, Heine and Cardona, with r²SCAN's electrons and harmonic phonons from displaced atoms in a supercell, and a learned potential's thermal expansion", "program": "VASP 6.6.1, with our DFT code for the Born charges, the electronic permittivity and the expansion's effect on the gap; UPET 0.3.1 for the learned potentials; phonopy 4.13.0 to test the phonons; and our own scripts for the force constants, the longest polar waves, Fröhlich's estimate and the expansion", "known_error": "In our tests on tetrahedral group IV, III–V and II–VI semiconductors, 12 slopes near 300 K were typically 12% off measurement, mostly too gentle, and 15 zero-point shifts 40% off (most against the values in Miglio et al., arXiv:2011.12765), mostly too large in size, but other crystals may err far more: in LiH the method missed nearly all of the gap's measured fall from 0 to 300 K."}, "notes": ["Each shift, and each change of the cell, is from the static crystal, whose atoms are at rest. A band edge's shift is positive upward in energy. The edges' wave vectors are the ground state's, and a real or warm crystal may order its valleys otherwise. Excitons, spin–orbit coupling and the phonons' anharmonicity are left out.", "The thermal expansion is by the quasi-harmonic approximation to first order, in the learned potential PET-OMAD, on a structure that the potential relaxed and DFT didn't. Its strains are put on the cell that is given, and DFT gives their effect on the gap.", "Such potentials' expansions are typically 10 to 20% off measurement, and sometimes far more, and they often err on which axis expands more.", "The phonons were calculated in one supercell, of 64 atoms and with one wave vector for its electrons, and interpolated to a mesh of 18×18×18, with a correction for longer polar waves.", "A broadening of the levels by 20 meV leaves the polar phonons' part of the slope unsure by about 20%, and usually too steep.", "The interpolation has the atoms' dipoles but not their quadrupoles, which overstates the piezoelectric coupling to sound, and can steepen the gap's fall by a few hundredths of a meV/K.", "With Hg, spin–orbit coupling can change an edge and its shift.", "Fröhlich's binding, αħω, is what the field of the polar phonons alone would give a carrier at its band edge, and is only for comparison. Its mass is the square of the mean of √m over directions and over the edge's bands, a polar phonon's energy from the edge.", "The gap at 300 K is the ground state's gap without spin–orbit coupling plus the shift, so it has that gap's error.", "The remaining notes are on the crystal's structure and ground state.", "r²SCAN puts Cu's and Ag's filled d levels too high, so such a compound's gap is typically 0.6 to 1.1 eV too narrow, and can close."], "structure": {"cell": {"a": 5.467, "c": 10.276}, "sites": [["Cu", "4d", 0, 0.5, 0.25], ["Hg", "2a", 0, 0, 0], ["Si", "2b", 0, 0, 0.5], ["S", "8i", 0.2167, 0.2167, 0.3692]], "relaxed_in": "r²SCAN", "starting_structure": "a calculated one from the Alexandria database"}, "values": {"slope_at_300_K_meV_per_K": -0.31, "zero_point_shift_meV": -86, "shift_at_300_K_meV": -146, "change_from_0_to_300_K_meV": -60, "band_gap_at_300_K_in_r²SCAN_eV": 0.55, "by_vibrations_at_a_fixed_lattice": {"slope_at_300_K_meV_per_K": -0.13, "zero_point_shift_meV": -56, "shift_at_300_K_meV": -77}, "by_thermal_expansion": {"slope_at_300_K_meV_per_K": -0.19, "zero_point_shift_meV": -31, "shift_at_300_K_meV": -69}, "valence_edge_at_a_fixed_lattice": {"at": "Γ", "slope_at_300_K_meV_per_K": 0.08, "zero_point_shift_meV": 29, "shift_at_300_K_meV": 45}, "conduction_edge_at_a_fixed_lattice": {"at": "Γ", "slope_at_300_K_meV_per_K": -0.04, "zero_point_shift_meV": -26, "shift_at_300_K_meV": -31}, "frohlich_coupling": {"hole": 1.1, "electron": 0.5}, "frohlich_binding_meV": {"hole": 25, "electron": 11}, "frohlich_mass_m_e": {"hole": 0.93, "electron": 0.18}, "mean_electronic_permittivity": 8.3, "mean_static_permittivity": 13.1, "mean_polar_phonon_meV": 22, "mean_phonon_meV": 27, "rms_displacement_along_one_axis_pm": {"Si": {"0 K": 4.7, "300 K": 8.4}, "S": {"0 K": 5.0, "300 K": 9.5}, "Cu": {"0 K": 5.4, "300 K": 12.7}, "Hg": {"0 K": 4.3, "300 K": 14.0}}, "volume_change_in_a_learned_potential_percent": {"0 K": 0.65, "300 K": 1.05}, "axes_change_at_300_K_in_a_learned_potential_percent": {"a": 0.72, "c": -0.39}}, "ground_state": {"method": "r²SCAN", "program": "our DFT code", "energy_above_hull_meV_per_atom": 0, "band_gap_eV": 0.7, "band_gap_with_spin_orbit_eV": 0.66, "magnetic_order": "none"}, "notes_on_the_results": {"notes": ["A second learned potential, PET-MAD, gives its own expansion, likewise of a structure that it relaxed, which moves the gap by −23 meV at 0 K and −36 meV at 300 K, with a slope of −0.087 meV/K.", "Halving that mesh moves the shifts at 0 and 300 K by 9 and 1 meV, and the slope by 0.04 meV/K.", "In VASP's runs for the vibrations, the gap between the wave vectors of the ground state's edges is 0.70 eV before any shift.", "The real gap of some compounds of Cu or Hg widens with warming. If this is such a crystal, even the slope's sign may be wrong. After our tests, and with our DFT code, this method gave PbTe +0.03 meV/K in all and −0.08 at a fixed lattice, against a measured +0.3 to +0.5 (quoted in arXiv:1809.02643)."]}, "run_times": {"this_property": ["Our DFT code, r²SCAN single point, 8 runs (8 atoms, 245 k-points): 8 to 10 s each on 4 vCPUs (AMD EPYC), summing to 70 s.", "Our DFT code, r²SCAN DFPT permittivity and Born charges with their ground state (8 atoms, 245 k-points, 980-point k-mesh for the density and further k-points of its own for the field's response): 46 s on 16 vCPUs (AMD EPYC).", "The learned potential PET-OMAD, relaxation, and quasi-harmonic phonons in supercells (8-atom unit cell): 2.0 min on 4 vCPUs (AMD EPYC).", "Our DFT code, r²SCAN single point with band energies, 7 runs (8 atoms, 147 k-points, bands at 40 k-points): 12 to 14 s each on 4 vCPUs (AMD EPYC), summing to 90 s.", "The learned potential PET-MAD, relaxation, and quasi-harmonic phonons in supercells (8-atom unit cell): 2.7 min on 4 vCPUs (AMD EPYC).", "Our DFT code, r²SCAN single point with band energies, 3 runs (8 atoms, 147 k-points): from 8 s (bands at 7 k-points) to 11 s (bands at 4 k-points) on 4 vCPUs (AMD EPYC), summing to 27 s."]}}